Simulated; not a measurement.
{"formula": "Sr5Sn3", "space_group": "I4/mcm", "property": "Seebeck coefficient against doping and temperature", "of": {"carriers": "holes"}, "method": {"name": "Boltzmann equation at a constant relaxation time, on HSE06's bands with spin–orbit coupling, as our own script fitted them to its levels and r²SCAN's", "program": "The DFT code and BoltzTraP2 26.3.1", "known_error": "In our tests on five undoped semimetals at 300 K, it had the wrong sign in two, and missed the measured coefficients by 8 to 79 μV/K, while it gave another, Fe₂VAl, a false gap of about 1 eV. In later tests with the DFT code on ScAs and WSi₂, whose bands overlap by over 1 eV, it had the right signs, and missed their small coefficients by up to 7 μV/K. Our only test on a doped crystal whose bands overlap by over 0.1 eV in r²SCAN was Cu₃SbSe₄, which is really a semiconductor, and there it missed measured coefficients by up to 370 μV/K. Our checks add no k-points between the lines that a note describes, so a value can occasionally be off by several times what they show, above all where many bands cross near an edge, as in a supercell."}, "notes": ["Each mass is that of one parabolic band with as many holes and the same conductivity or Seebeck coefficient. Those are of the holes alone, and count the undoped crystal's own among them.", "The values without an axis are for grains of all orientations side by side.", "While one sign of carrier conducts, the coefficient depends on how the relaxation time changes with energy, and not on its length. The second set of values has scattering in proportion to the density of states, which in doped crystals missed measurements by more, nearly always falling short, and sometimes had the wrong sign. Among undoped semimetals it had the measured sign in CoSi, NbP, NbAs, TaAs and ScAs, but on r²SCAN's bands not in Fe₂VAl.", "Doping only moves the Fermi level in the static crystal's bands, which is crude at 10²¹ per cm³. Phonon drag and polarons are left out, and whether the crystal can be so doped or so heated isn't calculated."], "caution": "Some of these results are doubtful; see the notes after them.", "values": {"net_doping_per_cm3": [1e+18, 1e+19, 1e+20, 1e+21], "seebeck_coefficient_microvolt_per_K": {"300 K": [-6, 1, 52, 44], "600 K": [-48, -45, -20, 66], "900 K": [-69, -68, -56, 43]}, "seebeck_coefficient_with_scattering_by_density_of_states_microvolt_per_K": {"300 K": [-32, -40, -95, -136], "600 K": [-10, -12, -30, -132], "900 K": [-22, -22, -28, -89]}, "seebeck_coefficient_by_axis_microvolt_per_K": {"a": {"300 K": [-21, -14, 40, 50], "600 K": [-75, -73, -48, 61], "900 K": [-97, -97, -88, 20]}, "c": {"300 K": [17, 24, 67, 36], "600 K": [null, null, null, 73], "900 K": [null, null, null, null]}}, "conductivity_over_relaxation_time_1e18_per_ohm_m_s": {"300 K": [5.5, 5.4, 6.0, 14], "600 K": [9.2, 9.1, 8.5, 12], "900 K": [13, 13, 13, 12]}, "conductivity_over_relaxation_time_by_axis_1e18_per_ohm_m_s": {"a": {"300 K": [4.9, 4.8, 5.0, 12], "600 K": [9.3, 9.1, 8.2, 10], "900 K": [15, 15, 14, 11]}, "c": {"300 K": [6.6, 6.6, 7.9, 18], "600 K": [null, null, null, 15], "900 K": [null, null, null, 14]}}, "undoped_seebeck_coefficient_microvolt_per_K": {"300 K": -7, "600 K": -48, "900 K": -69}, "undoped_seebeck_coefficient_with_scattering_by_density_of_states_microvolt_per_K": {"300 K": -31, "600 K": -10, "900 K": -22}, "undoped_seebeck_coefficient_by_axis_microvolt_per_K": {"a": {"300 K": -22, "600 K": -75, "900 K": -98}, "c": {"300 K": 16, "600 K": null, "900 K": null}}, "undoped_conductivity_over_relaxation_time_1e18_per_ohm_m_s": {"300 K": 5.5, "600 K": 9.2, "900 K": 14}, "undoped_conductivity_over_relaxation_time_by_axis_1e18_per_ohm_m_s": {"a": {"300 K": 4.9, "600 K": 9.3, "900 K": 15}, "c": {"300 K": 6.6, "600 K": null, "900 K": null}}, "undoped_carriers_of_each_sign_per_cm3": {"300 K": 4e+19, "600 K": 1.1e+20, "900 K": 2.1e+20}, "fermi_level_below_the_valence_band_top_eV": {"300 K": [-0.03, -0.03, 0.0, 0.09], "600 K": [-0.08, -0.08, -0.05, 0.06], "900 K": [-0.12, -0.11, -0.1, 0.03]}, "conductivity_mass_in_electron_masses": {"300 K": [1.1, 1.1, 1.1, 2.1], "600 K": [2.0, 2.0, 2.1, 2.9], "900 K": [2.9, 2.9, 3.0, 3.6]}, "seebeck_mass_in_electron_masses": {"300 K": [2.6, 2.6, 2.5, 1.8], "600 K": [2.4, 2.4, 2.4, 2.2], "900 K": [2.4, 2.4, 2.4, 2.3]}, "highest_power_factor_over_relaxation_time_1e10_W_per_m_K2_s": {"300 K": 4.9, "600 K": 5.1, "900 K": 2.3}, "doping_at_that_power_factor_per_cm3": {"300 K": 4e+20, "600 K": 1e+21, "900 K": 1e+21}, "seebeck_coefficient_at_that_power_factor_microvolt_per_K": {"300 K": 73, "600 K": 66, "900 K": 43}, "overlap_of_these_bands_eV": 0.06}, "structure": {"cell": {"a": 8.608, "c": 16.438}, "sites": [["Sr", "4c", 0, 0, 0], ["Sr", "16l", 0.1787, 0.6787, 0.1401], ["Sn", "4a", 0, 0, 0.25], ["Sn", "8h", 0.3803, 0.8803, 0]], "relaxed_in": "r²SCAN", "starting_structure": "a measured one from the Crystallography Open Database"}, "ground_state": {"method": "r²SCAN", "program": "dft", "energy_above_hull_meV_per_atom": 4, "magnetic_order": "none"}, "notes_on_the_results": {"notes": ["The bands are r²SCAN's, corrected by a fit to HSE06's own levels at 45 k-points. Near the edges the fit misses a point that is left out of it by about 12 meV, on average.", "The bands have an overlap of 0.06 eV, against an overlap of 0.10 eV in r²SCAN with spin–orbit coupling. A narrow gap or an overlap can change much with the method, and these results with it. HSE06 was made self-consistent on a thin k-mesh, which can widen a narrow gap by about 0.05 eV.", "Within 0.3 eV of their top, the valence bands have maxima at the zone-boundary point k = (0.5, 0.5, 0) (2 valleys), at a point near k = (0.29, 0, 0) (4 valleys, 0.01 eV lower), at a point near k = (0.15, 0.15, 0) (one valley, 0.12 eV lower), at the zone-boundary point k = (0.5, 0.5, 0) (2 valleys, 0.23 eV lower) and further off at other points. Here k is in the reciprocal axes of the conventional cell. Valleys with a barrier of under 15 meV between them count as one. Where two bands cross, the interpolation can make the crossing look like a valley.", "The sums count the calculated bands' states within 1.2 eV of the band edges, with BoltzTraP2's limit on the Fermi function's argument (fd._FD_XMAX) set to 60. For the second set, our script finds the mean squared velocity at each energy in bins of 0.005 meV, on up to eight randomly shifted k-meshes.", "BoltzTraP2 interpolated the bands from 523 k-points that symmetry leaves distinct, and misses further points near the edges by about 1 meV. The crystal's lattice planes lie up to 8.2 Å apart, so each k-point near a band edge was put on a line of 12 across the zone, at right angles to those planes. As a check, the sums were repeated with lines of half as many, and with a Fourier series that is smoother from one line to the next, and on a coarser mesh of the interpolated bands, each time with other random shifts. That changes the given tables of Seebeck coefficients and conductivities by 4% or less, with a coefficient's size taken as at least 86 μV/K and at most 500. Any that it changes by over 5%, or doesn't give, is null, as is an axis's coefficient wherever its conductivity is. So is any mass or power factor that rests on one, or itself changes by over 10%, or whose best doping isn't settled.", "If the real crystal has a gap, even HSE06 may leave it too narrow or closed, since the structure was relaxed without one, which can move the bonds that set it.", "The undoped crystal's own electrons and holes change the coefficient by 10 μV/K or more up to 10²⁰ per cm³ at 300 K, up to 10²¹ at 600 K and up to 10²¹ at 900 K, and the second set's often at heavier doping and lower temperature too. Those values, of which some even have their sign reversed, hang on the overlap, and on giving electrons and holes the same relaxation time.", "The undoped values hang on the overlap, and the coefficient above all on the assumption that electrons and holes have the same relaxation time.", "The highest power factor is sought among the dopings of 10¹⁷ to 10²¹ per cm³ that give the coefficient the carriers' own sign, and leave the Fermi level within 0.5 eV of the overlap. At 600 and 900 K it is still rising at one of those limits. At 300, 600 and 900 K its coefficient is under 100 μV/K in size, so the carriers' own conduction of heat would leave a poor thermoelectric.", "The remaining notes are on the crystal's structure and ground state.", "The ground state's bands, in r²SCAN, touch or overlap only slightly, and that functional can close a real gap."]}, "run_times": {"this_property": ["r²SCAN+SOC single point with band energies, 10 runs (16 atoms, 5×5×5 k-mesh): from 26 s (bands at 3 k-points) to 82 s (bands at 43 k-points) on 16 vCPUs (AMD EPYC), summing to 8.7 min.", "Gaussian-process model of a hybrid's correction to the bands, 4 runs: 1 to 3 s each on 4 vCPUs (AMD EPYC), summing to 8 s.", "HSE06+SOC single point with band energies, 6 runs (16 atoms, 9 k-points, light settings): from 77 s to 1.7 min (both of those: bands at 9 k-points) on 32 vCPUs (AMD EPYC), summing to 9.1 min.", "r²SCAN+SOC single point with band energies, 5 runs (16 atoms, 5×5×5 k-mesh): from 2.2 min (bands at 68 k-points) to 3.9 min (bands at 67 k-points) on 16 vCPUs (Intel Xeon), summing to 16 min.", "BoltzTraP2, band interpolation and Boltzmann transport, 4 runs (16 atoms, 13 bands): from 10 s to 32 s (both of those: 523 irreducible k-points) on 4 vCPUs (AMD EPYC), summing to 69 s.", "BoltzTraP2, band interpolation and search for valleys (16 atoms, 13 bands, 192 irreducible k-points): 5 s on 4 vCPUs (AMD EPYC).", "Together these used 12 vCPU-hours."]}}